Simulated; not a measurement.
{"formula": "Ca3Ni3In", "space_group": "Cmcm", "property": "optical response and colour of a metal", "method": {"name": "r²SCAN", "program": "dft", "known_error": "In our tests on 21 metals, its reflectance near 633 nm missed the measured one by 4 percentage points in the median, but by 19 to 28 in copper, TiN and AuAl₂, and in an earlier test by 38 in VN."}, "notes": ["The spectrum is that of independent particles, without local fields or spin–orbit coupling. The free electrons' damping isn't calculated, but taken as 0.1 eV. The transitions between bands are smeared by 0.1 eV, and their lifetimes, which would smooth peaks and dips, are left out.", "A reflectance is a flat surface's at normal incidence, and the colour is that of its mirror reflection in daylight. They and ε are means over polarisations. The film is free-standing and has that mean ε, and the sunlight is AM1.5G. The sphere is far smaller than the wavelength, and a value for a range is a mean over photon energy.", "The lowest plasmon is taken as the first energy at which ε₁ rises through zero with an ε₂ under 2, or under 5 if that zero is sharp. The strongest peak of energy loss can lie far higher. Over 8 eV ε₁ often grazes zero, so the plasmon can be many eV wide, and another zero could have counted. Its energy hasn't been tested against measurement."], "structure": {"cell": {"a": 4.265, "b": 10.434, "c": 13.269}, "sites": [["Ca", "4c", 0, 0.0002, 0.25], ["Ca", "8f", 0, 0.2857, 0.107], ["Ni", "4c", 0, 0.6844, 0.25], ["Ni", "8f", 0, 0.4218, 0.5951], ["In", "4a", 0, 0, 0]], "relaxed_in": "r²SCAN", "starting_structure": "a calculated one from the Alexandria database"}, "values": {"unscreened_plasma_energy_of_free_electrons_eV": 3.24, "least_unscreened_plasma_energy_over_polarisations_eV": 2.47, "polarisation_of_plasmon_and_onset": "along a", "lowest_plasmon_eV": 11.03, "interband_onset_eV": null, "reflectance_percent": {"450 nm": 53, "550 nm": 55, "633 nm": 56, "650 nm": 57}, "permittivity_at_633_nm": {"ε1": -5.0, "ε2": 15}, "interband_ε2": {"0.5 eV": 71, "0.75 eV": 40, "1 eV": 25, "1.25 eV": 22, "1.5 eV": 20, "2 eV": 14, "3 eV": 8.7, "5 eV": 2.8}, "plasmonic_quality_−ε1/ε2_at_633_nm": 0.34, "colour_CIELAB": {"L*": 79, "a*": 1, "b*": 2, "C*": 2}, "sunlight_absorbed_by_an_opaque_piece_percent": 40, "daylight_through_a_10_nm_film_percent": 32, "width_of_hyperbolic_range_eV": 0.0, "absorption_of_a_small_sphere_in_water_um2_per_um3": {"400 to 700 nm": 23, "700 to 1350 nm": 6.7}, "mean_interband_ε2_from_800_to_2500_nm": 32}, "ground_state": {"method": "r²SCAN", "program": "dft", "energy_above_hull_meV_per_atom": 57, "magnetic_order": "none"}, "notes_on_the_results": {"notes": ["The free electrons' plasma energy is 3.24 eV (4.1 along a, 2.5 along b and 3.0 along c). The plasmon is given for light polarised along a, where the crystal conducts best. That polarisation's ε₁ first rises through zero at 6.00 eV, but with an ε₂ of 2.7 that is too damped to count as a plasmon. With such a loss a zero counts only if its width is under a fifth of its energy, and this one's width is 3.79 eV. The lowest zero that is sharp, or has little loss, is the plasmon at 11.03 eV.", "For light polarised along a, the ε₂ of the transitions between bands is already over 1 at 0.3 eV, the lowest energy that is looked at, so no onset is given. A clear window, in which it stays under 1 just above the plasmon, is looked for only where the plasmon lies under 5 eV.", "At 633 nm, by axis, ε is −8.2 + 16i along a, −0.99 + 14i along b and −5.7 + 15i along c. Depending on the polarisation, it reflects 62% along a, 49% along b and 58% along c, a contrast of 13 points.", "Between 0.5 and 5 eV, a small sphere of it in water absorbs with its most prominent peak at 4.88 eV, where its cross-section for each volume is 131 μm² per μm³ and ε is −1.9 + 2.5i for the polarisation that absorbs most. The sphere's plasmon needs ε₁ near −3.5 and a small ε₂.", "From 6.01 eV to 7.04 eV, ε₁ is negative for one polarisation and positive for another. But to count as hyperbolic it has to be larger in size than ε₂ in both, and no such range is 0.05 eV wide. Within that stretch it comes nearest at 6.14 eV, where ε is 0.25 + 2.9i along a, −0.24 + 2.6i along b and −0.14 + 2.3i along c."]}, "run_times": {"this_property": ["r²SCAN single point with independent-particle optics (14 atoms, 240 k-points, 120-point k-mesh for the optics, 244 bands, k·p interpolation between the k-points): 4.1 min on 4 vCPUs (AMD EPYC)."]}}